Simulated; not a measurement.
{"formula": "ZrIr3B4", "space_group": "P6_3/m", "property": "shifts of the vibrations at Γ with pressure", "method": {"name": "harmonic modes at Γ, from force constants by perturbation theory in r²SCAN, in cells with 2% less and more volume, with the shape and atoms relaxed", "program": "The DFT code, with our own scripts for the modes and their slopes", "known_error": "In our only test on a metal, Sb, the slope was nearly twice the measured one, while in 14 insulators without moments, half of 62 measured slopes, all under 10 cm⁻¹ per GPa, were met within 0.4."}, "notes": ["A Grüneisen parameter is −d ln ν/d ln V, and a slope is that times the frequency over the bulk modulus, both at zero pressure and 0 K.", "In our tests, two codes' Grüneisen parameters differed by up to 0.15 for lines above 170 cm⁻¹, and mostly by up to 0.4 for those from 90 to 150, and none under 90 was compared. For a line near 90 cm⁻¹ that pressure softens fast, they were −5.9 and −4.4.", "In our tests on 20 non-magnetic metals in r²SCAN, 1.5 times the k-points along each axis changed the highest line's Grüneisen parameter by 3% or less in 18, and by 10 and 14% in the other two.", "The k-points can move a metal's low modes far: in our tests a denser mesh raised one by half in one metal, and made a large imaginary one real in another.", "The values leave out spin–orbit coupling."], "caution": "Some of these results are doubtful; see the notes after them.", "structure": {"cell": {"a": 7.585, "c": 3.527}, "sites": [["Zr", "2c", "1/3", "2/3", 0.25], ["Ir", "6h", 0.3309, 0.074, 0.25], ["B", "2b", 0, 0, 0], ["B", "6h", 0.4474, 0.3967, 0.25]], "relaxed_in": "r²SCAN", "starting_structure": "a calculated one from the Materials Project"}, "values": {"highest_mode_slope_cm-1_per_GPa": 4.0, "highest_mode_gruneisen_parameter": 1.32, "least_gruneisen_parameter_of_modes_from_50_cm-1": 1.08, "modes": [{"frequency_cm-1": 95, "symmetry": "E1g", "allowed_in": "Raman", "gruneisen_parameter": 1.7, "slope_cm-1_per_GPa": 0.6, "kinetic_energy_and_motion": "Ir 96%"}, {"frequency_cm-1": 114, "symmetry": "Bu", "allowed_in": "neither Raman nor infrared", "gruneisen_parameter": 2.1, "slope_cm-1_per_GPa": 0.9, "kinetic_energy_and_motion": "Ir 97%"}, {"frequency_cm-1": 116, "symmetry": "Ag", "allowed_in": "Raman", "gruneisen_parameter": 1.2, "slope_cm-1_per_GPa": 0.5, "kinetic_energy_and_motion": "Ir 98%"}, {"frequency_cm-1": 118, "symmetry": "E2u", "allowed_in": "neither Raman nor infrared", "gruneisen_parameter": 3.7, "slope_cm-1_per_GPa": 1.6, "kinetic_energy_and_motion": "Ir 93%"}, {"frequency_cm-1": 126, "symmetry": "Bg", "allowed_in": "neither Raman nor infrared", "gruneisen_parameter": 1.9, "slope_cm-1_per_GPa": 0.9, "kinetic_energy_and_motion": "Ir 94%"}, {"frequency_cm-1": 133, "symmetry": "E2g", "allowed_in": "Raman", "gruneisen_parameter": 1.8, "slope_cm-1_per_GPa": 0.9, "kinetic_energy_and_motion": "Ir 93%"}, {"frequency_cm-1": 143, "symmetry": "E1u", "allowed_in": "infrared", "gruneisen_parameter": 2.9, "slope_cm-1_per_GPa": 1.5, "kinetic_energy_and_motion": "Ir 96%"}, {"frequency_cm-1": 159, "symmetry": "Bg", "allowed_in": "neither Raman nor infrared", "gruneisen_parameter": 2.0, "slope_cm-1_per_GPa": 1.2, "kinetic_energy_and_motion": "Zr 96%"}, {"frequency_cm-1": 165, "symmetry": "E2g", "allowed_in": "Raman", "gruneisen_parameter": 1.6, "slope_cm-1_per_GPa": 1.0, "kinetic_energy_and_motion": "Ir 89%"}, {"frequency_cm-1": 173, "symmetry": "Ag", "allowed_in": "Raman", "gruneisen_parameter": 1.56, "slope_cm-1_per_GPa": 1.0, "kinetic_energy_and_motion": "Ir 100%"}, {"frequency_cm-1": 176, "symmetry": "Bu", "allowed_in": "neither Raman nor infrared", "gruneisen_parameter": 2.11, "slope_cm-1_per_GPa": 1.4, "kinetic_energy_and_motion": "Ir 99%"}, {"frequency_cm-1": 181, "symmetry": "Au", "allowed_in": "infrared", "gruneisen_parameter": 1.91, "slope_cm-1_per_GPa": 1.2, "kinetic_energy_and_motion": "Zr 86%"}, {"frequency_cm-1": 194, "symmetry": "E1u", "allowed_in": "infrared", "gruneisen_parameter": 1.88, "slope_cm-1_per_GPa": 1.3, "kinetic_energy_and_motion": "Zr 80%, Ir 17%"}, {"frequency_cm-1": 213, "symmetry": "E2g", "allowed_in": "Raman", "gruneisen_parameter": 1.88, "slope_cm-1_per_GPa": 1.4, "kinetic_energy_and_motion": "Zr 82%, Ir 17%"}, {"frequency_cm-1": 279, "symmetry": "E2u", "allowed_in": "neither Raman nor infrared", "gruneisen_parameter": 4.79, "slope_cm-1_per_GPa": 4.8, "kinetic_energy_and_motion": "B 97%"}, {"frequency_cm-1": 293, "symmetry": "Au", "allowed_in": "infrared", "gruneisen_parameter": 2.14, "slope_cm-1_per_GPa": 2.3, "kinetic_energy_and_motion": "B 99%"}, {"frequency_cm-1": 323, "symmetry": "E1u", "allowed_in": "infrared", "gruneisen_parameter": 4.6, "slope_cm-1_per_GPa": 5.4, "kinetic_energy_and_motion": "B 97%"}, {"frequency_cm-1": 502, "symmetry": "E1g", "allowed_in": "Raman", "gruneisen_parameter": 1.44, "slope_cm-1_per_GPa": 2.6, "kinetic_energy_and_motion": "B 96%"}, {"frequency_cm-1": 505, "symmetry": "Bg", "allowed_in": "neither Raman nor infrared", "gruneisen_parameter": 1.37, "slope_cm-1_per_GPa": 2.5, "kinetic_energy_and_motion": "B 93%"}, {"frequency_cm-1": 505, "symmetry": "E2u", "allowed_in": "neither Raman nor infrared", "gruneisen_parameter": 1.28, "slope_cm-1_per_GPa": 2.3, "kinetic_energy_and_motion": "B 96%"}, {"frequency_cm-1": 509, "symmetry": "Au", "allowed_in": "infrared", "gruneisen_parameter": 1.26, "slope_cm-1_per_GPa": 2.3, "kinetic_energy_and_motion": "B 95%"}, {"frequency_cm-1": 530, "symmetry": "E2g", "allowed_in": "Raman", "gruneisen_parameter": 1.08, "slope_cm-1_per_GPa": 2.1, "kinetic_energy_and_motion": "B 99%"}, {"frequency_cm-1": 530, "symmetry": "E1u", "allowed_in": "infrared", "gruneisen_parameter": 1.18, "slope_cm-1_per_GPa": 2.3, "kinetic_energy_and_motion": "B 94%"}, {"frequency_cm-1": 530, "symmetry": "Ag", "allowed_in": "Raman", "gruneisen_parameter": 1.24, "slope_cm-1_per_GPa": 2.4, "kinetic_energy_and_motion": "B 99%"}, {"frequency_cm-1": 581, "symmetry": "Bu", "allowed_in": "neither Raman nor infrared", "gruneisen_parameter": 1.3, "slope_cm-1_per_GPa": 2.7, "kinetic_energy_and_motion": "B 99%"}, {"frequency_cm-1": 601, "symmetry": "Ag", "allowed_in": "Raman", "gruneisen_parameter": 1.64, "slope_cm-1_per_GPa": 3.6, "kinetic_energy_and_motion": "B 99%"}, {"frequency_cm-1": 609, "symmetry": "E2g", "allowed_in": "Raman", "gruneisen_parameter": 1.61, "slope_cm-1_per_GPa": 3.5, "kinetic_energy_and_motion": "B 98%"}, {"frequency_cm-1": 616, "symmetry": "Bu", "allowed_in": "neither Raman nor infrared", "gruneisen_parameter": 1.42, "slope_cm-1_per_GPa": 3.2, "kinetic_energy_and_motion": "B 97%"}, {"frequency_cm-1": 658, "symmetry": "E1u", "allowed_in": "infrared", "gruneisen_parameter": 1.49, "slope_cm-1_per_GPa": 3.5, "kinetic_energy_and_motion": "B 98%"}, {"frequency_cm-1": 842, "symmetry": "Bu", "allowed_in": "neither Raman nor infrared", "gruneisen_parameter": 1.32, "slope_cm-1_per_GPa": 4.0, "kinetic_energy_and_motion": "B 100%; stretches B–B"}], "bulk_modulus_GPa": 276, "percent_change_of_axes_for_1_percent_of_volume": {"a": 0.38, "c": 0.23}}, "ground_state": {"method": "r²SCAN", "program": "dft", "energy_above_hull_meV_per_atom": 4, "magnetic_order": "none"}, "notes_on_the_results": {"notes": ["If it's really a metal, free electrons largely hide the infrared lines.", "A separate calculation of its harmonic spectrum, by frozen waves, found no imaginary mode at its own wavevectors."]}, "run_times": {"this_property": ["r²SCAN relaxation in a fixed cell, 5 runs (16 atoms, 686 k-points): from 13 s (3 steps) to 22 s (4 steps) on 16 vCPUs (AMD EPYC), summing to 80 s.", "r²SCAN DFPT Γ-point phonons with their ground state, 3 runs (16 atoms, 686 k-points): 24 to 30 min each on 16 vCPUs (AMD EPYC), summing to 82 min.", "Together these used 22 vCPU-hours."]}}